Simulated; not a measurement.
{"formula": "Rb2CuTaSe4", "space_group": "Fddd", "property": "spin–orbit splittings at the band edges", "method": {"name": "r²SCAN with spin–orbit coupling", "program": "dft", "known_error": "In our tests on 11 semiconductors with no atom heavier than tellurium, r²SCAN's split-off energies were typically 5% under the measured ones (in Carrier and Wei, arXiv:cond-mat/0403409), while its gaps are usually too narrow, and its spin splittings have had only one test against measurement (Sakano et al., arXiv:1205.3005)."}, "notes": ["The bands, and so the gap, were made self-consistent with spin–orbit coupling, with no atom moved.", "The crystal has an inversion, which with time reversal keeps every level twofold, so no band's spins are split.", "Coordinates of k are in the reciprocal axes of the conventional cell.", "The remaining notes are on the crystal's structure and ground state.", "r²SCAN+rVV10 puts Cu's and Ag's filled d levels too high, so such a compound's gap is typically 0.6 to 1.1 eV too narrow, and can close."], "values": {"r²SCAN_gap_without_the_coupling_eV": 2.25, "r²SCAN_gap_with_the_coupling_eV": 2.21, "valence_top_at": "near k = (0.52, 0.02, 0.9)", "conduction_bottom_at": "near k = (0, 0.08, 0.67)", "valence_spin_splitting_meV": 0, "valence_spin_splitting_coefficient_α_eV_Å": 0, "conduction_spin_splitting_meV": 0, "conduction_spin_splitting_coefficient_α_eV_Å": 0}, "structure": {"origin_choice": 2, "cell": {"a": 5.737, "b": 13.816, "c": 24.436}, "sites": [["Rb", "16g", 0.125, 0.125, 0.4457], ["Cu", "8a", 0.125, 0.125, 0.125], ["Ta", "8b", 0.125, 0.125, 0.625], ["Se", "32h", 0.1198, 0.2747, 0.9314]], "relaxed_in": "r²SCAN+rVV10", "starting_structure": "a measured one from the Crystallography Open Database"}, "ground_state": {"method": "r²SCAN+rVV10", "program": "dft", "energy_above_hull_meV_per_atom": 0, "magnetic_order": "none"}, "notes_on_the_results": {"notes": ["Without the coupling, neither edge is a threefold level that lies clear of the other bands, so no split-off energy is given."]}, "run_times": {"this_property": ["r²SCAN single point, 2 runs (16 atoms): 17 s (20 k-points) and 29 s (80 k-points) on 4 vCPUs (AMD EPYC).", "r²SCAN single point with band energies, 2 runs (16 atoms, 20 k-points): 12 s (bands at 27 k-points) and 17 s (bands at 64 k-points) on 16 vCPUs (AMD EPYC).", "r²SCAN+SOC single point with band energies (16 atoms, 20 k-points, with a search for the band edges over many further k-points): 34 s on 16 vCPUs (AMD EPYC).", "Together these used 20 vCPU-minutes."]}}